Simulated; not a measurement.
{"formula": "Al8Ge", "space_group": "I4/mmm", "property": "optical response and colour of a metal", "method": {"name": "r²SCAN", "program": "dft", "known_error": "In our tests on 21 metals, its reflectance near 633 nm missed the measured one by 4 percentage points in the median, but by 19 to 28 in copper, TiN and AuAl₂, and in an earlier test by 38 in VN."}, "notes": ["The spectrum is that of independent particles, without local fields or spin–orbit coupling. The free electrons' damping isn't calculated, but taken as 0.1 eV. The transitions between bands are smeared by 0.1 eV, and their lifetimes, which would smooth peaks and dips, are left out.", "A reflectance is a flat surface's at normal incidence, and the colour is that of its mirror reflection in daylight. They and ε are means over polarisations. The film is free-standing and has that mean ε, and the sunlight is AM1.5G. The sphere is far smaller than the wavelength, and a value for a range is a mean over photon energy.", "The lowest plasmon is taken as the first energy at which ε₁ rises through zero with an ε₂ under 2, or under 5 if that zero is sharp. The strongest peak of energy loss can lie far higher. Over 8 eV ε₁ often grazes zero, so the plasmon can be many eV wide, and another zero could have counted. Its energy hasn't been tested against measurement."], "values": {"unscreened_plasma_energy_of_free_electrons_eV": 10.46, "least_unscreened_plasma_energy_over_polarisations_eV": 10.39, "polarisation_of_plasmon_and_onset": "none, as they are those of the mean ε", "lowest_plasmon_eV": 16.38, "interband_onset_eV": null, "reflectance_percent": {"450 nm": 91, "550 nm": 89, "633 nm": 88, "650 nm": 88}, "permittivity_at_633_nm": {"ε1": -58, "ε2": 34}, "interband_ε2": {"0.5 eV": 214, "0.75 eV": 104, "1 eV": 68, "1.25 eV": 38, "1.5 eV": 37, "2 eV": 30, "3 eV": 7.6, "5 eV": 1.5}, "plasmonic_quality_−ε1/ε2_at_633_nm": 1.7, "colour_CIELAB": {"L*": 96, "a*": 0, "b*": -1, "C*": 1}, "sunlight_absorbed_by_an_opaque_piece_percent": 10, "daylight_through_a_10_nm_film_percent": 6, "width_of_hyperbolic_range_eV": 0.0, "absorption_of_a_small_sphere_in_water_um2_per_um3": {"400 to 700 nm": 2.6, "700 to 1350 nm": 0.92}, "mean_interband_ε2_from_800_to_2500_nm": 79}, "structure": {"cell": {"a": 8.491, "c": 4.024}, "sites": [["Al", "8h", 0.3313, 0.3313, 0], ["Al", "8i", 0.335, 0, 0], ["Ge", "2a", 0, 0, 0]], "relaxed_in": "r²SCAN", "starting_structure": "a calculated one from the Alexandria database"}, "ground_state": {"method": "r²SCAN", "program": "dft", "energy_above_hull_meV_per_atom": 68, "magnetic_order": "none"}, "notes_on_the_results": {"notes": ["The free electrons' plasma energy is 10.46 eV (10.4 across c and 10.6 along c). With the transitions between bands, the lowest plasmon lies at 16.38 eV, where the mean ε₁ rises through zero and ε₂, with the free electrons' part, is 0.04.", "Up to 8 eV, the mean ε₂ of the transitions between bands has a local peak of 48 at 1.7 eV. It is already over 1 at 0.3 eV, the lowest energy that is looked at, so no onset is given. A clear window, in which it stays under 1 just above the plasmon, is looked for only where the plasmon lies under 5 eV.", "The absorption of a small sphere of it in water has no strong, clear peak between 0.5 and 5 eV, but rises to 21 μm² per μm³ by 5 eV. The sphere's plasmon needs ε₁ near −3.5 and a small ε₂."]}, "run_times": {"this_property": ["r²SCAN single point with independent-particle optics (9 atoms, 375 k-points, 44 empty bands): 2.8 min on 4 vCPUs (AMD EPYC)."]}}